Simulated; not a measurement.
{"material": "amorphous SiO₂/largely crystalline HfO₂ with an oxide layer of 50% Po and 50% Y, at 3.6×10¹⁴ cations/cm²", "family": "thinner and thicker dipole layers between amorphous silica and largely crystalline hafnia", "design": {"dopant": "Y", "codopant": "Po", "share": 50, "cations": 4}, "added_cations_1e14_per_cm2": {"Po": 1.81, "Y": 1.81}, "method": "Learned potentials made this structure. NEP89 quenched the two films, and PET-MAD relaxed them, and then, with every mass set to 25 u, melted the middle of the stack at 5000 K, held it at 3200 K for 4.5 ps, cooled it to 1400 K in 9 ps and then to 100 K, and relaxed it. r²SCAN at 500 eV (PAW, Γ point, dipole correction) then relaxed it for up to 12 steps, towards 0.12 eV/Å. Atoms tagged 0 stayed where the potentials put them, and those tagged 2 moved as one body. The undoped stacks' and crystalline oxides' values were calculated beforehand in the DFT code, with the same PAW files. A threshold shift is the vacuum step of a blank, which is the same stack with a layer of HfO₂, less this stack's. The blank's layer has as many cations as this one. What HSE06 adds to the blank is taken from a blank with eight. No cell was tested for whether bonds still join the silica to the hafnia.", "check_against_measurements": "At this dose the method failed its check. With La, Al and Y, mean shifts from the blank were 0.165 V off, where predicting no shift gives 0.166, though the three came out in the measured order. From the stack with no layer, which wasn't the check's zero, they were 0.05 V off. The measured values were interpolated or scaled from other doses, and the other elements and quantities are unchecked at this one. No measured shift was compared for Po. Measured with Y alone, in other stacks: −0.14 V for 0.1 nm of its oxide, and −0.22 V for 0.7 nm (Zheng et al., IEEE Transactions on Electron Devices, 2022).", "limits": "There is no silicon channel, gate metal or fixed charge, and the layer was put at the interface by hand. The potentials have no explicit long-range electrostatics. PET-MAD's energies favour large dipoles more than r²SCAN's do, so it probably exaggerates differences between layers. The slab's free faces can set its gap. The melt's height is fixed by an assumed volume for each oxide, which the added thickness mostly repeats.", "note": "This is one small glass. Its step scatters from glass to glass by 0.6 to 1.2 V, depending on the layer, so only the mean of many is a prediction. A state's shares are as the DFT code divides it among the atoms, and another division would give other shares.", "zero_of_the_shifts": "The blank only adds HfO₂ to HfO₂, which should shift nothing, yet its vacuum step lies 0.21 ± 0.05 V from that of the stack with no layer, for an unknown cause. So the zero of these shifts is unsure by about that much, and those from the blank were mostly more negative than the measured ones.", "threshold_shift_of_all_cells_V": {"mean": -0.517, "standard_error": 0.073, "cells": 127, "mean_from_the_stack_with_no_layer": -0.297}, "r2SCAN": {"vacuum_step_hafnia_less_silica_eV": -1.094, "slab_gap_eV": 3.565, "highest_filled_state_shares": {"O": 0.95, "Si": 0.0, "Hf": 0.04, "Y": 0.0, "Po": 0.0}, "lowest_empty_state_shares": {"O": 0.48, "Si": 0.01, "Hf": 0.08, "Y": 0.01, "Po": 0.43}, "threshold_shift_V": -1.276, "largest_force_left_eV_per_angstrom": 0.112, "dopants": {"Po": {"effective_coordination_number": 3.34, "oxygen_bond_angstrom": 2.049, "share_of_its_oxygens_on_Si": 0.0, "share_of_its_oxygens_on_Hf": 1.0}, "Y": {"effective_coordination_number": 4.61, "oxygen_bond_angstrom": 2.221, "share_of_its_oxygens_on_Si": 0.4, "share_of_its_oxygens_on_Hf": 0.9}}, "Si_O_Si_bridges": 43, "oxygens_on_one_Si": 10, "O_O_bonds": 0}, "structure_from_the_learned_potentials": {"cell_angstrom": [10.5, 10.5, 28.0], "elements": "O O Si O Si Si Si O O O O Si O O O O O O O Si O Si O Si O Si Si O O Si O Si O O O O O Si O O Si O Si Si O O Si O O O O Si Si O O O Si O Si O O O O O O O O Si O Si Si O O O O O Hf O O Hf Hf Hf O O Hf O O O O O Hf O O Hf Hf Hf Hf O O O O O Hf O Hf O O O Hf O O O O O O O Hf Hf Hf Hf Hf O Hf Hf O O O O O O Hf O O Hf O O O Hf O O Hf O O O Y Y Po O O O O O Po O O", "tags": "10101110010010010110101010010010010000111011101000000100111001110110001011212111111121122221121212111121122121122222111111212111111121111221111111111111111", "positions_angstrom": [[3.665, 1.217, 9.833], [4.858, 1.587, 7.509], [4.982, 6.903, 9.376], [4.294, 5.002, 6.587], [1.068, 3.34, 10.997], [3.218, 1.134, 11.396], [2.389, 6.807, 14.201], [9.667, 4.363, 5.991], [8.791, 8.791, 8.135], [1.727, 1.87, 11.35], [9.619, 6.216, 7.655], [8.195, 3.984, 6.612], [4.236, 6.114, 10.561], [8.882, 0.385, 5.04], [7.023, 5.058, 6.256], [10.403, 3.351, 9.85], [2.601, 3.229, 5.775], [3.218, 10.078, 11.952], [7.865, 2.375, 10.405], [2.325, 1.642, 5.876], [1.095, 7.11, 15.118], [7.65, 1.052, 5.886], [2.284, 6.321, 12.598], [9.894, 7.629, 8.391], [5.498, 8.88, 12.582], [5.708, 5.776, 6.844], [1.197, 8.036, 6.115], [9.874, 6.318, 12.461], [0.794, 8.129, 7.713], [0.125, 5.529, 6.561], [5.808, 8.127, 10.034], [8.999, 10.402, 8.14], [2.305, 1.253, 7.479], [1.34, 0.417, 14.023], [0.942, 1.291, 5.133], [7.701, 0.554, 7.438], [5.988, 5.991, 8.431], [3.509, 1.893, 8.386], [6.999, 10.324, 10.948], [7.791, 7.798, 11.654], [3.305, 5.388, 11.729], [0.524, 9.231, 5.263], [6.522, 8.818, 11.294], [4.019, 9.379, 13.21], [8.994, 0.931, 12.256], [8.339, 3.732, 8.209], [10.049, 4.896, 13.224], [3.242, 3.494, 8.395], [4.696, 9.592, 6.952], [5.389, 7.23, 6.182], [7.774, 2.646, 5.833], [4.857, 0.524, 6.251], [4.173, 8.086, 6.86], [8.23, 4.891, 10.606], [3.883, 7.493, 8.353], [3.593, 0.827, 5.267], [8.746, 3.639, 9.774], [3.196, 5.626, 14.935], [9.483, 7.638, 11.582], [1.544, 5.079, 7.221], [6.196, 0.616, 5.352], [7.099, 1.188, 14.85], [4.478, 4.795, 12.672], [9.972, 7.499, 10.035], [0.556, 6.672, 5.494], [9.243, 0.335, 9.663], [2.32, 4.368, 10.895], [10.387, 0.167, 5.62], [2.803, 8.039, 5.999], [2.924, 4.26, 6.99], [8.268, 0.867, 10.849], [10.269, 0.291, 7.23], [5.032, 2.843, 19.75], [8.448, 1.083, 20.147], [6.082, 4.61, 21.136], [4.339, 10.412, 14.442], [1.807, 6.356, 22.113], [6.482, 8.612, 15.984], [1.79, 2.132, 16.326], [0.063, 5.823, 16.394], [8.056, 3.05, 15.134], [5.268, 1.741, 14.123], [7.141, 3.052, 18.533], [8.571, 8.131, 20.15], [9.492, 1.107, 21.891], [8.59, 1.804, 16.898], [4.224, 2.852, 15.357], [6.08, 1.109, 21.144], [8.278, 2.857, 22.238], [3.136, 8.108, 22.075], [6.97, 6.362, 20.518], [3.262, 8.198, 13.997], [3.714, 4.158, 18.117], [1.807, 9.853, 22.117], [3.982, 8.1, 20.197], [6.97, 2.858, 20.519], [2.049, 2.979, 18.116], [8.276, 6.352, 22.233], [0.354, 1.829, 18.663], [8.767, 6.992, 16.134], [2.355, 9.874, 20.153], [2.699, 6.354, 20.281], [9.494, 4.608, 21.878], [0.077, 7.036, 17.99], [5.318, 2.804, 17.564], [3.132, 1.106, 22.064], [0.055, 2.85, 21.175], [4.056, 8.385, 18.043], [6.97, 9.86, 20.522], [8.666, 4.39, 20.023], [5.075, 6.42, 19.528], [8.276, 9.854, 22.244], [0.054, 6.355, 21.177], [0.054, 9.853, 21.186], [6.08, 8.109, 21.145], [0.767, 4.603, 22.951], [4.024, 4.684, 20.21], [4.081, 1.11, 20.29], [7.602, 0.095, 16.704], [9.25, 3.239, 18.213], [5.016, 4.846, 14.892], [4.268, 1.866, 12.368], [9.492, 8.108, 21.887], [8.876, 7.904, 18.14], [3.134, 4.609, 22.063], [7.023, 9.292, 18.379], [6.408, 3.738, 16.168], [4.936, 9.88, 19.939], [1.668, 9.89, 17.306], [7.382, 6.532, 18.537], [5.742, 7.421, 17.618], [6.376, 3.373, 13.674], [0.767, 1.108, 22.96], [9.932, 10.474, 13.694], [5.709, 0.887, 17.054], [6.379, 6.191, 13.994], [0.622, 4.362, 17.818], [1.806, 2.855, 22.111], [0.766, 8.102, 22.958], [8.792, 9.704, 15.166], [0.637, 10.37, 18.77], [5.294, 6.044, 16.447], [9.023, 4.322, 16.529], [2.538, 2.961, 20.217], [6.79, 4.893, 12.201], [3.656, 10.192, 16.781], [7.684, 7.765, 14.578], [0.415, 4.736, 14.585], [9.889, 2.028, 14.539], [8.55, 4.464, 13.618], [10.019, 8.874, 12.459], [9.44, 9.813, 17.891], [1.401, 2.449, 14.414], [0.233, 3.742, 12.32], [3.482, 1.377, 18.28]]}, "structure_after_r2SCAN": {"cell_angstrom": [10.5, 10.5, 28.0], "elements": "O O Si O Si Si Si O O O O Si O O O O O O O Si O Si O Si O Si Si O O Si O Si O O O O O Si O O Si O Si Si O O Si O O O O Si Si O O O Si O Si O O O O O O O O Si O Si Si O O O O O Hf O O Hf Hf Hf O O Hf O O O O O Hf O O Hf Hf Hf Hf O O O O O Hf O Hf O O O Hf O O O O O O O Hf Hf Hf Hf Hf O Hf Hf O O O O O O Hf O O Hf O O O Hf O O Hf O O O Y Y Po O O O O O Po O O", "tags": "10101110010010010110101010010010010000111011101000000100111001110110001011212111111121122221121212111121122121122222111111212111111121111221111111111111111", "positions_angstrom": [[3.678, 1.266, 9.849], [4.858, 1.587, 7.509], [5.012, 6.942, 9.355], [4.294, 5.002, 6.587], [1.09, 3.39, 10.896], [3.198, 1.166, 11.404], [2.36, 6.826, 14.055], [9.667, 4.363, 5.991], [8.791, 8.791, 8.135], [1.706, 1.923, 11.324], [9.619, 6.216, 7.655], [8.195, 3.984, 6.612], [4.287, 6.158, 10.546], [8.882, 0.385, 5.04], [7.023, 5.058, 6.256], [10.433, 3.358, 9.749], [2.601, 3.229, 5.775], [3.214, 10.083, 11.867], [7.889, 2.497, 10.456], [2.325, 1.642, 5.876], [1.095, 7.22, 14.972], [7.65, 1.052, 5.886], [2.221, 6.334, 12.454], [9.894, 7.629, 8.391], [5.547, 8.966, 12.499], [5.708, 5.776, 6.844], [1.197, 8.036, 6.115], [9.754, 6.48, 12.479], [0.794, 8.129, 7.713], [0.125, 5.529, 6.561], [5.859, 8.167, 9.972], [8.999, 10.402, 8.14], [2.305, 1.253, 7.479], [1.429, 0.574, 13.96], [0.942, 1.291, 5.133], [7.701, 0.554, 7.438], [5.988, 5.991, 8.431], [3.509, 1.893, 8.386], [6.885, 10.491, 10.792], [7.902, 8.118, 11.566], [3.283, 5.413, 11.624], [0.524, 9.231, 5.263], [6.541, 8.963, 11.19], [4.038, 9.394, 13.109], [8.922, 0.879, 12.22], [8.339, 3.732, 8.209], [9.992, 4.998, 13.087], [3.242, 3.494, 8.395], [4.696, 9.592, 6.952], [5.389, 7.23, 6.182], [7.774, 2.646, 5.833], [4.857, 0.524, 6.251], [4.173, 8.086, 6.86], [8.323, 4.994, 10.539], [3.883, 7.493, 8.353], [3.593, 0.827, 5.267], [8.797, 3.704, 9.747], [3.097, 5.598, 14.782], [9.555, 7.798, 11.536], [1.544, 5.079, 7.221], [6.196, 0.616, 5.352], [7.17, 1.23, 14.631], [4.415, 4.78, 12.576], [10.043, 7.52, 10.015], [0.556, 6.672, 5.494], [9.219, 0.399, 9.644], [2.355, 4.39, 10.748], [10.387, 0.167, 5.62], [2.803, 8.039, 5.999], [2.924, 4.26, 6.99], [8.222, 0.943, 10.807], [10.269, 0.291, 7.23], [4.933, 3.074, 19.541], [8.362, 1.305, 19.906], [5.972, 4.836, 20.902], [4.317, 10.404, 14.359], [1.697, 6.582, 21.879], [6.473, 8.713, 15.772], [1.656, 2.375, 16.17], [0.012, 5.963, 16.249], [8.043, 3.125, 14.957], [5.247, 1.757, 14.206], [7.045, 3.155, 18.304], [8.459, 8.326, 19.909], [9.382, 1.333, 21.656], [8.54, 1.92, 16.715], [4.136, 2.998, 15.278], [5.97, 1.335, 20.909], [8.168, 3.083, 22.003], [3.027, 8.334, 21.84], [6.86, 6.588, 20.284], [3.334, 8.141, 13.819], [3.637, 4.379, 17.904], [1.698, 10.079, 21.882], [3.88, 8.328, 19.972], [6.861, 3.084, 20.284], [1.971, 3.197, 17.938], [8.166, 6.577, 21.999], [0.29, 2.001, 18.486], [8.715, 7.056, 15.91], [2.257, 10.095, 19.924], [2.595, 6.582, 20.054], [9.384, 4.834, 21.644], [-0.015, 7.232, 17.815], [5.209, 2.964, 17.347], [3.023, 1.331, 21.83], [-0.054, 3.075, 20.94], [3.932, 8.561, 17.811], [6.861, 10.085, 20.287], [8.539, 4.591, 19.788], [4.971, 6.643, 19.298], [8.166, 10.079, 22.009], [-0.055, 6.581, 20.943], [-0.056, 10.079, 20.952], [5.97, 8.335, 20.91], [0.658, 4.828, 22.716], [3.931, 4.915, 19.988], [3.988, 1.34, 20.079], [7.567, 0.209, 16.459], [9.164, 3.366, 18.04], [4.975, 4.932, 14.688], [4.178, 1.884, 12.448], [9.383, 8.334, 21.652], [8.779, 8.063, 17.896], [3.025, 4.835, 21.828], [6.89, 9.496, 18.143], [6.364, 3.86, 15.955], [4.834, 10.11, 19.684], [1.524, 10.127, 17.107], [7.261, 6.727, 18.296], [5.62, 7.596, 17.379], [6.311, 3.354, 13.537], [0.657, 1.334, 22.726], [10.018, 10.549, 13.624], [5.6, 1.082, 16.598], [6.414, 6.21, 13.718], [0.539, 4.559, 17.715], [1.696, 3.08, 21.877], [0.656, 8.328, 22.724], [8.824, 9.745, 15.004], [0.502, 10.548, 18.591], [5.24, 6.258, 16.14], [8.987, 4.421, 16.352], [2.454, 3.163, 20.002], [6.748, 4.78, 12.014], [3.517, 10.365, 16.61], [7.629, 7.811, 14.376], [0.333, 4.854, 14.457], [9.901, 2.14, 14.353], [8.514, 4.448, 13.401], [10.239, 8.982, 12.363], [9.324, 9.974, 17.695], [1.391, 2.604, 14.26], [0.258, 3.913, 12.171], [3.465, 1.606, 18.046]]}, "run_times": ["melt and quench of 2 cells with the learned potential PET-MAD, 64 runs (155 atoms): 2,011 to 4,575 s each on 4 vCPUs (AMD EPYC, Intel Xeon).", "r²SCAN relaxation, 128 runs (155 atoms): 317 to 1,698 s each on 16 vCPUs (AMD EPYC, Intel Xeon).", "HSE06 single point, 4 runs (155 atoms): 602 to 861 s each on 16 vCPUs (AMD EPYC)."]}